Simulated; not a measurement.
{"formula": "CsAlSiO4", "space_group": "Pna2_1", "property": "electric field gradients and quadrupole couplings", "method": {"name": "r²SCAN", "program": "dft", "known_error": "In our tests on 74 crystals, 83 quadrupole couplings of various elements lay typically 10% from the measured ones, and within 25% four times in five, though small ones can be far off."}, "notes": ["The gradients are for atoms at rest. Vzz is the tensor's principal value of largest size. A coupling is the size of eQVzz/h, for the isotope's tabulated quadrupole moment Q (Stone, IAEA, INDC(NDS)-0833, 2021). A site's number counts its element's sites in the structure's order.", "The remaining notes are on the crystal's structure and ground state.", "The gap in r²SCAN is typically 20 to 30% too narrow, by our tests."], "caution": "Some of these results are doubtful; see the notes after them.", "values": {"sites": {"Cs": {"Vzz_1e21_V_per_m2": 3.11, "asymmetry": 0.55, "isotope": "133Cs", "quadrupole_coupling_size_MHz": 0.258, "highest_NQR_line_MHz": 0.053}, "Al": {"Vzz_1e21_V_per_m2": 0.22, "asymmetry": 0.41, "Vzz_axis": "towards a neighbouring O", "isotope": "27Al", "quadrupole_coupling_size_MHz": 0.772, "highest_NQR_line_MHz": 0.225}, "Si": {"Vzz_1e21_V_per_m2": 0.167, "asymmetry": 0.88}, "O1": {"Vzz_1e21_V_per_m2": 6.83, "asymmetry": 0.02, "isotope": "17O", "quadrupole_coupling_size_MHz": 4.23, "highest_NQR_line_MHz": 1.27}, "O2": {"Vzz_1e21_V_per_m2": 6.61, "asymmetry": 0.1, "isotope": "17O", "quadrupole_coupling_size_MHz": 4.09, "highest_NQR_line_MHz": 1.23}, "O3": {"Vzz_1e21_V_per_m2": 5.87, "asymmetry": 0.18, "isotope": "17O", "quadrupole_coupling_size_MHz": 3.63, "highest_NQR_line_MHz": 1.08}, "O4": {"Vzz_1e21_V_per_m2": 5.86, "asymmetry": 0.17, "isotope": "17O", "quadrupole_coupling_size_MHz": 3.63, "highest_NQR_line_MHz": 1.08}}}, "structure": {"cell": {"a": 8.936, "b": 9.446, "c": 5.436}, "sites": [["Cs", "4a", -0.0007, 0.2017, 0], ["Al", "4a", 0.1834, 0.4158, 0.4912], ["Si", "4a", 0.1899, 0.5846, 0.991], ["O", "4a", 0.0098, 0.5883, 0.9908], ["O", "4a", 0.2476, 0.2438, 0.4552], ["O", "4a", 0.2517, 0.487, 0.766], ["O", "4a", 0.2519, 0.5192, 0.2484]], "relaxed_in": "r²SCAN", "starting_structure": "a calculated one from the Materials Project"}, "ground_state": {"method": "r²SCAN", "program": "dft", "energy_above_hull_meV_per_atom": 0, "magnetic_order": "none"}, "notes_on_the_results": {"notes": ["By Löwdin's projections, Al's p orbital along the axis of Vzz holds 0.39 electrons, and the two across it 0.41 each on average. These counts move charge from anions to cations, so they compare only between sites with like neighbours, and to about 0.03 electron. In our tests an imbalance of under 0.2 electron followed the gradient poorly.", "Where the asymmetry is near 1, Vzz's sign and axis say little."]}, "run_times": {"this_property": ["r²SCAN single point with electric field gradients (28 atoms, 90 k-points): 12 s on 16 vCPUs (AMD EPYC).", "r²SCAN single point (28 atoms, 90 k-points): 20 s on 16 vCPUs (AMD EPYC).", "Together these used 8.5 vCPU-minutes."]}}